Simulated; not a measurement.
{"formula": "RbCoBr2F", "space_group": "P2_1/m", "property": "effective masses", "method": {"name": "r²SCAN+U+rVV10 without spin–orbit coupling or phonons, as the bare bands' conductivity masses, averaged over each edge's carriers at 300 K", "program": "The DFT code and BoltzTraP2 26.3.1"}, "notes": ["A carrier's mass is the harmonic mean over directions.", "The distance to the next band is the least at one k-point, among the states within 0.1 eV of the edge.", "The moments are held in their order, which a real crystal may have lost at 300 K. Another order, even of nearly the same energy, can halve or double a heavy mass.", "Values are capped at 50 mₑ. A heavier mass is only rough, and the interpolation's noise can make it far too light.", "These masses can depend strongly on the U, and with the same U two codes differed by a quarter in one of our tests. Real carriers in such a crystal may hop as small polarons, which are left out.", "The remaining notes are on the crystal's structure and ground state.", "In our tests on five chlorides and bromides, the gap in r²SCAN with a U was up to 1.5 eV too narrow. We have tested no fluoride, whose gap may be several eV too narrow.", "r²SCAN+U+rVV10 can choose the wrong magnetic order, or give one to a crystal that really has none."], "caution": "Some of these results are doubtful; see the notes after them.", "values": {"electron_mass_mₑ": 22, "electron_masses_by_direction_mₑ": {"along b": 7.8, "along [101]": "over 50", "at 6° from [10−1]": "over 50"}, "electron_density_of_states_mass_mₑ": 17, "effective_density_of_conduction_states_at_300_K_per_cm3": 1.8e+21, "distance_to_the_next_conduction_band_of_its_spin_eV": 0.0, "hole_mass_mₑ": 9.8, "hole_masses_by_direction_mₑ": {"along b": 4.4, "along c": 13, "normal to the bc plane": "over 50"}, "hole_density_of_states_mass_mₑ": 9.3, "effective_density_of_valence_states_at_300_K_per_cm3": 7.2e+20, "distance_to_the_next_valence_band_of_its_spin_eV": 0.01}, "structure": {"cell": {"a": 7.676, "b": 3.997, "c": 8.379, "beta": 106.87}, "sites": [["Rb", "2e", 0.1315, 0.25, 0.3289], ["Co", "2e", 0.3534, 0.25, 0.8127], ["Br", "2e", 0.5912, 0.25, 0.3613], ["Br", "2e", 0.701, 0.25, -0.0172], ["F", "2e", 0.1006, 0.25, 0.6907]], "relaxed_in": "r²SCAN+U+rVV10 (U = 2.3 eV on Co)", "starting_structure": "a calculated one from the Alexandria database"}, "ground_state": {"method": "r²SCAN+U+rVV10", "program": "dft", "energy_above_hull_meV_per_atom": 67, "magnetic_order": "antiferromagnetic"}, "notes_on_the_results": {"notes": ["Electrons: 7.85 mₑ along b, 150 along [101] and over 6100 at 6° from [10−1], with a harmonic mean of 22.4. Their density-of-states mass, with all bands and valleys, is 17.5 mₑ. At the edge's own wavevector, the next band of its spin lies 0.04 eV higher. Among the states within 0.1 eV of the edge, that vertical distance falls to zero.", "Holes: 4.42 mₑ along b, 13.1 along c and 330 normal to the bc plane, with a harmonic mean of 9.80. Their density-of-states mass, with all bands and valleys, is 9.34 mₑ. At the edge's own wavevector, the next band of its spin lies 0.14 eV lower. Among the states within 0.1 eV of the edge, that vertical distance falls to about 0.01 eV.", "The magnetic cell is twice as large as the crystal's primitive cell. That folds the bands, so the next band can be the same one, brought from another wavevector."], "on_the_method": {"known_error": "We have no test on magnets or on bands as narrow as its electrons' and holes', whose masses depend strongly on the functional and the U, and whose real carriers often hop as small polarons."}}, "run_times": {"this_property": ["r²SCAN+U+rVV10 single point with band energies, 6 runs (20 atoms, 84 k-points, spin-polarised): from 29 s (bands at 214 k-points) to 3.1 min (bands at 320 k-points) on 16 vCPUs, summing to 7.8 min.", "BoltzTraP2, band interpolation and Boltzmann transport (20 atoms, 16 bands, 420 irreducible k-points): 6 s on 4 vCPUs (AMD EPYC).", "Together these used 2.1 vCPU-hours."]}}